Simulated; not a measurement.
{"formula": "Mg30NiNbO32", "space_group": "P4/mmm", "property": "relaxed structure and formation energy", "method": {"name": "r²SCAN+U (U = 2.4 eV on Ni)", "program": "dft", "known_error": "On oxides and halides with a U in our tests, it missed measured formation enthalpies by 0.03 eV per atom and volumes by 1% on average. Its competing phases and elements may have used any of our builds. Put on one zero, their energies agreed within 0.13 meV per atom in nine of ten, but about one magnetic run in fifty ended in another state."}, "notes": ["A learned potential took the relaxation's first steps, and DFT finished it. No distortion of lower symmetry was looked for, except any that an order of spins or orbitals brings, so the crystal may be unstable against one.", "The hull is built from a list of measured and predicted phases of these elements, in the same method. Most of those were relaxed by a learned potential and then loosely by DFT, which in a few left the potential's cell as it was.", "The energies of the metals with a U, and of O₂, F₂ and Cl₂, each have a shift that is fitted to measured formation enthalpies.", "A label such as Mg1 counts that element's sites, in the structure's order.", "The formation energy is relative to hcp Mg, Ni's fitted energy, bcc Nb and O₂'s fitted energy.", "r²SCAN+U can choose the wrong magnetic order, or give one to a crystal that really has none."], "caution": "Some of these results are doubtful; see the notes after them.", "values": {"formation_energy_eV_per_atom": -2.922, "energy_above_hull_meV_per_atom": 74, "band_gap_eV": 0.76, "density_g_per_cm3": 3.84, "volume_Å3_per_atom": 9.41, "magnetic_order": "ferrimagnetic", "kind_of_order_is_decided_in_this_method": false, "net_moment_μB_per_formula_unit": 1.0, "dimensions_of_bonding": 3, "is_polar": false, "nearest_neighbours_Å": {"Mg–O": 2.0, "Ni–O": 2.11, "Nb–O": 2.22}, "neighbours": {"Mg1, Mg2, Mg3 and Mg4": "6 O at 2.00 to 2.13 Å [MgO₆ octahedron]", "Mg5, Mg6, Mg7 and Mg8": "6 O at 2.09 to 2.13 Å [MgO₆ octahedron, angles 87 to 95°]", "Ni": "6 O (4 at 2.11 and 2 at 2.12 Å) [NiO₆ octahedron]", "Nb": "6 O at 2.22 Å [NbO₆ octahedron]", "O1 and O5": "5 Mg at 2.09 to 2.11 Å and 1 Ni at 2.11 to 2.12 Å", "O2 and O7": "5 Mg at 2.00 to 2.13 Å and 1 Nb at 2.22 Å", "O3, O4, O6 and O8": "6 Mg at 2.09 to 2.13 Å"}, "shortest_distances_of_other_pairs_Å": {"Mg–Ni": 2.95, "Mg–Mg": 2.96, "Mg–Nb": 3.01}, "lowest_mixture_of_other_formulas": [{"formula": "MgO", "space_group": "Fm-3m", "share_of_atoms": 0.898, "formation_energy_eV_per_atom": -3.047, "structure_is_from": "the Materials Project"}, {"formula": "Mg4Nb2O9", "space_group": "P-3c1", "share_of_atoms": 0.059, "formation_energy_eV_per_atom": -3.09, "structure_is_from": "the Materials Project"}, {"formula": "MgNb2O4", "space_group": "Pnnm", "share_of_atoms": 0.027, "formation_energy_eV_per_atom": -2.836, "structure_is_from": "our own calculations"}, {"formula": "Ni", "share_of_atoms": 0.016}], "energy_above_that_mixture_meV_per_atom": 74}, "structure": {"cell": {"a": 8.444, "c": 8.445}, "sites": [["Mg", "1a", 0, 0, 0], ["Mg", "1c", 0.5, 0.5, 0], ["Mg", "2e", 0, 0.5, 0.5], ["Mg", "2f", 0, 0.5, 0], ["Mg", "4j", 0.2497, 0.2497, 0], ["Mg", "4k", 0.2474, 0.2474, 0.5], ["Mg", "8s", 0.2493, 0, 0.2504], ["Mg", "8t", 0.2479, 0.5, 0.2481], ["Ni", "1b", 0, 0, 0.5], ["Nb", "1d", 0.5, 0.5, 0.5], ["O", "2g", 0, 0, 0.2484], ["O", "2h", 0.5, 0.5, 0.2375], ["O", "4i", 0, 0.5, 0.2485], ["O", "4l", 0.2494, 0, 0], ["O", "4m", 0.2495, 0, 0.5], ["O", "4n", 0.2483, 0.5, 0], ["O", "4o", 0.2374, 0.5, 0.5], ["O", "8r", 0.25, 0.25, 0.2504]], "relaxed_in": "r²SCAN+U (U = 2.4 eV on Ni)", "before_relaxation": {"source": "a calculated one from the Alexandria database", "space_group": "P4/mmm", "cell": {"a": 8.543, "c": 8.544}, "sites": [["Mg", "1a", 0, 0, 0], ["Mg", "1c", 0.5, 0.5, 0], ["Mg", "2e", 0, 0.5, 0.5], ["Mg", "2f", 0, 0.5, 0], ["Mg", "4j", 0.2498, 0.2498, 0], ["Mg", "4k", 0.2476, 0.2476, 0.5], ["Mg", "8s", 0.2493, 0, 0.2504], ["Mg", "8t", 0.2481, 0.5, 0.2483], ["Ni", "1b", 0, 0, 0.5], ["Nb", "1d", 0.5, 0.5, 0.5], ["O", "2g", 0, 0, 0.2487], ["O", "2h", 0.5, 0.5, 0.2375], ["O", "4i", 0, 0.5, 0.2486], ["O", "4l", 0.2494, 0, 0], ["O", "4m", 0.2492, 0, 0.5], ["O", "4n", 0.2484, 0.5, 0], ["O", "4o", 0.2374, 0.5, 0.5], ["O", "8r", 0.25, 0.25, 0.2504]]}}, "notes_on_the_results": {"notes": ["Through its 6 O, each Mg shares edges with 10 to 12 Mg, 0 to 1 Ni and 0 to 1 Nb, and corners with 2 to 6 Mg (Mg–O–Mg 175 to 180°), 0 to 2 Ni and 0 to 2 Nb. Through its 6 O, Ni shares edges with 12 Mg, and corners with 6 Mg. Through its 6 O, Nb shares edges with 12 Mg, and corners with 6 Mg.", "No other structure of this formula was found to lie lower.", "The lowest calculated mixture of competing phases rests on the fitted energy of Ni, with which that metal's compounds are usually off by 0.1 eV for each of its atoms, and seldom by over 0.3. Alloys and other metal-rich compounds of Ni are left out in r²SCAN+U, and one of them might lower the mixture.", "The magnetic order is undecided, since the lowest states are too close to rank with confidence.", "Occupations of the d shells' natural orbitals, out of 1 for each spin, with U = 2.4 eV on Ni: Ni, majority 1.00 × 5 and minority 1.00 × 3, 0.16, 0.15.", "Whether the band gap is direct is left open, since the calculated cell is nearly 32 copies of a smaller one, whose bands it folds together.", "The crystal has moments on Nb, which has no U, and in our tests on such compounds the gap in r²SCAN+U was typically a third of HSE06's."]}, "run_times": {"relaxation_and_ground_state": ["The learned potential PET-OMat, first guess at the structure, which DFT may not use (64 atoms): 12 s on 4 vCPUs (AMD EPYC).", "r²SCAN+U single point, 14 runs (spin-polarised): from 8 s (64 atoms, 3×3×3 k-mesh, light settings) to 1.9 min (128 atoms, 16 k-points, light settings) on 16 vCPUs, summing to 13 min.", "r²SCAN+U single point (64 atoms, 3×3×3 k-mesh, light settings): 28 s on 4 vCPUs (Intel Xeon).", "r²SCAN+U relaxation (64 atoms, 36 k-points, spin-polarised, 5 steps): 48 s on 16 vCPUs (Intel Xeon).", "r²SCAN+U single point with band energies, 2 runs (64 atoms, 150 k-points, spin-polarised): 97 s (bands at 46 k-points) and 2.5 min (bands at 37 k-points) on 16 vCPUs (Intel Xeon).", "Together these used 4.8 vCPU-hours."]}}